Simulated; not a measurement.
{"series": "The ions of YCpₙ, in the gas", "what_changes": "the number of Cp ligands, n", "about": "These values are gathered from the members' own records, and the series may have further members that aren't given here. A pair of members is compared in the methods that have both. The methods disagree on it if two put it in opposite orders, each by more than any stated margin, and it's otherwise too close to tell if one is within that margin. Signs are counted likewise. A percentage is null where the mean size is within the margin. Agreement between methods doesn't show that they're right.", "quantities": [{"quantity": "the vertical ionisation energy, in eV", "methods_and_checks": ["Single points in PySCF, in a triple-zeta basis with diffuse functions (quadruple zeta for CCSD(T)), on ωB97X-D3(BJ) structures, with a shared spin–orbit shift and, unless the value is vertical, zero-point energy. A member may never have been made. The check that follows covers only the members that are marked as within it. On 24 measured vertical ionisation energies of transition metals' compounds (d⁰ and d¹⁰ halides and oxides, metallocenes and two carbonyls), ωB97M-V is off by a mean of 0.22 eV (2.3%), which passes the limit of 5% that was set beforehand, as do its trends."], "members": [{"member": "YCp", "note": "The methods disagree on the spin of YCp: the triplet is lower in r²SCAN-D4, by up to 0.21 eV. The relaxed YCp is taken as the singlet in every method.", "ωB97M-V": 5.6, "PBE0-D3(BJ)": 5.38, "r²SCAN-D4": 5.14, "B2GP-PLYP-D3(BJ)": 5.53, "CCSD(T)": 5.74}, {"member": "YCp2", "ωB97M-V": 4.69, "PBE0-D3(BJ)": 4.74, "r²SCAN-D4": 4.79, "B2GP-PLYP-D3(BJ)": 4.72}, {"member": "YCp3", "ωB97M-V": 7.3, "PBE0-D3(BJ)": 6.92, "r²SCAN-D4": 6.78, "B2GP-PLYP-D3(BJ)": 7.02}], "agreement": {"margin": 0.05, "all methods": {"on_each_member's_sign": {"agree": 3, "disagree": 0}, "on_each_pair's_order": {"agree": 3, "disagree": 0}}, "PBE0-D3(BJ) against ωB97M-V": {"on_each_member's_sign": {"agree": 3, "disagree": 0}, "on_each_pair's_order": {"agree": 3, "disagree": 0}, "mean_difference": -0.183, "mean_absolute_difference_as_percent_of_the_mean_size": 3.7, "mean_absolute_difference_in_changes_between_members_as_percent_of_their_mean_size": 16.5}, "r²SCAN-D4 against ωB97M-V": {"on_each_member's_sign": {"agree": 3, "disagree": 0}, "on_each_pair's_order": {"agree": 3, "disagree": 0}, "mean_difference": -0.293, "mean_absolute_difference_as_percent_of_the_mean_size": 6.1, "mean_absolute_difference_in_changes_between_members_as_percent_of_their_mean_size": 23.8}, "B2GP-PLYP-D3(BJ) against ωB97M-V": {"on_each_member's_sign": {"agree": 3, "disagree": 0}, "on_each_pair's_order": {"agree": 3, "disagree": 0}, "mean_difference": -0.107, "mean_absolute_difference_as_percent_of_the_mean_size": 2.2, "mean_absolute_difference_in_changes_between_members_as_percent_of_their_mean_size": 11.9}}}, {"quantity": "the adiabatic ionisation energy, in eV", "methods_and_checks": ["Single points in PySCF, in a triple-zeta basis with diffuse functions (quadruple zeta for CCSD(T)), on ωB97X-D3(BJ) structures, with a shared spin–orbit shift and, unless the value is vertical, zero-point energy. A member may never have been made. Each ion has the lowest form that any start reached. Other isomers weren't searched for, and may lie lower. The check that follows covers only the members that are marked as within it. On 23 measured adiabatic ionisation energies of transition metals' compounds (small oxides, carbonyls, Cp compounds and three monofluorides), ωB97M-V is off by a mean of 0.22 eV (2.9%), which passes the limit of 5% that was set beforehand, as do its trends."], "members": [{"member": "YCp", "note": "The methods disagree on the spin of YCp: the triplet is lower in r²SCAN-D4, by up to 0.21 eV. The relaxed YCp is taken as the singlet in every method.", "ωB97M-V": 5.55, "PBE0-D3(BJ)": 5.31, "r²SCAN-D4": 5.08, "B2GP-PLYP-D3(BJ)": 5.5, "CCSD(T)": 5.69}, {"member": "YCp2", "ωB97M-V": 4.67, "PBE0-D3(BJ)": 4.72, "r²SCAN-D4": 4.79, "B2GP-PLYP-D3(BJ)": 4.72}, {"member": "YCp3", "ωB97M-V": 7.17, "PBE0-D3(BJ)": 6.82, "r²SCAN-D4": 6.69, "B2GP-PLYP-D3(BJ)": 6.92}], "agreement": {"margin": 0.05, "all methods": {"on_each_member's_sign": {"agree": 3, "disagree": 0}, "on_each_pair's_order": {"agree": 3, "disagree": 0}}, "PBE0-D3(BJ) against ωB97M-V": {"on_each_member's_sign": {"agree": 3, "disagree": 0}, "on_each_pair's_order": {"agree": 3, "disagree": 0}, "mean_difference": -0.18, "mean_absolute_difference_as_percent_of_the_mean_size": 3.7, "mean_absolute_difference_in_changes_between_members_as_percent_of_their_mean_size": 16.0}, "r²SCAN-D4 against ωB97M-V": {"on_each_member's_sign": {"agree": 3, "disagree": 0}, "on_each_pair's_order": {"agree": 3, "disagree": 0}, "mean_difference": -0.277, "mean_absolute_difference_as_percent_of_the_mean_size": 6.2, "mean_absolute_difference_in_changes_between_members_as_percent_of_their_mean_size": 24.0}, "B2GP-PLYP-D3(BJ) against ωB97M-V": {"on_each_member's_sign": {"agree": 3, "disagree": 0}, "on_each_pair's_order": {"agree": 3, "disagree": 0}, "mean_difference": -0.0833, "mean_absolute_difference_as_percent_of_the_mean_size": 2.0, "mean_absolute_difference_in_changes_between_members_as_percent_of_their_mean_size": 12.0}}}, {"quantity": "the adiabatic electron affinity, in eV", "methods_and_checks": ["Single points in PySCF, in a triple-zeta basis with diffuse functions (quadruple zeta for CCSD(T)), on ωB97X-D3(BJ) structures, with a shared spin–orbit shift and, unless the value is vertical, zero-point energy. A member may never have been made. Each ion has the lowest form that any start reached. Other isomers weren't searched for, and may lie lower. The check that follows covers only the members that are marked as within it. On 36 measured adiabatic electron affinities of transition metals' compounds (mostly oxides and carbonyls, with only two halides), ωB97M-V is off by a mean of 0.20 eV (9.8%), which passes the limit of 12% that was set beforehand, as do its trends."], "members": [{"member": "YCp", "note": "The methods disagree on the spin of YCp: the triplet is lower in r²SCAN-D4, by up to 0.21 eV. The relaxed YCp is taken as the singlet in every method.", "ωB97M-V": 0.32, "PBE0-D3(BJ)": 0.62, "r²SCAN-D4": 0.92, "B2GP-PLYP-D3(BJ)": 0.31, "CCSD(T)": 0.4}, {"member": "YCp2", "note": "In ωB97M-V, YCp2⁻ is a mixture of spins (⟨S²⟩ is 0.22, against 0.00 for a pure singlet), and no energy is corrected for that.", "ωB97M-V": 0.31, "PBE0-D3(BJ)": 0.38, "r²SCAN-D4": 0.47, "B2GP-PLYP-D3(BJ)": 0.32}, {"member": "YCp3", "note": "YCp3⁻ holds its electron so weakly that more diffuse functions might bind it markedly more.", "ωB97M-V": 0.25, "PBE0-D3(BJ)": 0.35, "r²SCAN-D4": 0.48, "B2GP-PLYP-D3(BJ)": 0.32}], "agreement": {"margin": 0.05, "all methods": {"on_each_member's_sign": {"agree": 3, "disagree": 0}, "on_each_pair's_order": {"agree": 0, "disagree": 0, "too_close_to_tell": 3}}, "PBE0-D3(BJ) against ωB97M-V": {"on_each_member's_sign": {"agree": 3, "disagree": 0}, "on_each_pair's_order": {"agree": 1, "disagree": 0, "too_close_to_tell": 2}, "mean_difference": 0.157, "mean_absolute_difference_as_percent_of_the_mean_size": 53.4, "mean_absolute_difference_in_changes_between_members_as_percent_of_their_mean_size": null}, "r²SCAN-D4 against ωB97M-V": {"on_each_member's_sign": {"agree": 3, "disagree": 0}, "on_each_pair's_order": {"agree": 1, "disagree": 0, "too_close_to_tell": 2}, "mean_difference": 0.33, "mean_absolute_difference_as_percent_of_the_mean_size": 112.5, "mean_absolute_difference_in_changes_between_members_as_percent_of_their_mean_size": null}, "B2GP-PLYP-D3(BJ) against ωB97M-V": {"on_each_member's_sign": {"agree": 3, "disagree": 0}, "on_each_pair's_order": {"agree": 0, "disagree": 0, "too_close_to_tell": 3}, "mean_difference": 0.0233, "mean_absolute_difference_as_percent_of_the_mean_size": 10.2, "mean_absolute_difference_in_changes_between_members_as_percent_of_their_mean_size": null}}}, {"quantity": "the peak of the total cross section for ionisation by electrons, in Å²", "methods_and_checks": ["The binary-encounter-Bethe (BEB) model, on PySCF's Hartree–Fock orbitals with its threshold moved to DFT's ionisation energy, or on G₀W₀'s levels from ωB97X-D3(BJ). Both have core potentials beyond Ne. On 1 measured peak cross section of a transition metal's compound, BEB on Hartree–Fock's levels is off by 0.30 Å² (2.0%), but that is too few to judge."], "members": [{"member": "YCp", "note": "The methods disagree on the spin of YCp: the triplet is lower in r²SCAN-D4, by up to 0.21 eV. The relaxed YCp is taken as the singlet in every method.", "BEB on Hartree–Fock's levels": 16.8, "BEB on G₀W₀'s levels": 18.6}, {"member": "YCp2", "BEB on Hartree–Fock's levels": 26.7, "BEB on G₀W₀'s levels": 30.3}, {"member": "YCp3", "BEB on Hartree–Fock's levels": 36.7, "BEB on G₀W₀'s levels": 41.9}], "agreement": {"BEB on G₀W₀'s levels against BEB on Hartree–Fock's levels": {"on_each_member's_sign": {"agree": 3, "disagree": 0}, "on_each_pair's_order": {"agree": 3, "disagree": 0}, "mean_difference": 3.53, "mean_absolute_difference_as_percent_of_the_mean_size": 13.2, "mean_absolute_difference_in_changes_between_members_as_percent_of_their_mean_size": 17.1}}}, {"quantity": "the mean static electronic polarisability, in Å³", "methods_and_checks": ["ωB97M-V without its VV10 term, in PySCF, with all electrons in x2c-TZVPPall and diffuse functions. The polarisability is the electronic part alone, from the dipole in small static fields. The check that follows covers only the members that are marked as within it. On 16 measured polarisabilities (of hydrides, halides, three metallocenes and OsO4), ωB97M-V is off by a mean of 0.31 Å³ (3.6%), which passes the limit of 6% that was set beforehand, as do its trends."], "members": [{"member": "YCp", "note": "The methods disagree on the spin of YCp: the triplet is lower in r²SCAN-D4, by up to 0.21 eV. The relaxed YCp is taken as the singlet in every method.", "ωB97M-V": 26.6}, {"member": "YCp2", "ωB97M-V": 31.8}, {"member": "YCp3", "ωB97M-V": 27.9}]}]}